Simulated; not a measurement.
{"material": "Ir(111) on LiTaO₃(10−10) (lithium niobate structure)", "family": "metal films on oxides and halides", "design": {"metal": "Ir(111)", "substrate": "LiTaO3(10-10)"}, "interface": "Ir(111) on LiTaO₃(10−10) (lithium niobate structure)", "metal_structure": "fcc", "model": "A clean film on a clean face, at 0 K. It is strained to a common cell with at least six of its atoms to a layer, and never to a smaller one or a multiple of that, even where the two lattices match, so it usually meets the face at many different sites. The work of adhesion is the work to part them, or twice the metal's surface energy if that is less. The contact angle follows from it by the Young–Dupré equation.", "method": "r²SCAN+rVV10 with PAW at 450 eV, in the DFT code. The learned potential PET-MAD searched for the face's reconstruction and the film's placing, and DFT relaxed the lowest that it found, with the ceramic's lower half held and the film's outer layers rigid. There is no dipole correction. Each material's crystal and surface energy, and an insulator's band edges, were calculated once beforehand, and aren't among this design's timed runs.", "check_against_measurements": {"summary": "The work of adhesion was compared with published wetting, mostly read at second hand (Harding 1970, Ogino 1973, Li 1992, Gladkikh 2015, and others). Nearly all is of liquid drops, whose works were divided by 0.78, the median ratio of the liquids' measured tensions to the calculated surface energies. On 46 pairs, changes were 0.73 J/m² off, against 0.84 for predicting none, but changes of substrate alone were no better than predicting none, and Fe, Co and Ni on silica came out about 1 J/m² too low. So the least change is supported only for a change of metal. A single contact angle, fitted to all pairs, does better, at 0.60. Pairs that reacted in the laboratory were left out, though some are allowed here, such as Ti on MgO. The angle was not scored, and the height and the barrier are unchecked. Three pairs that were found later, on Y₂O₃ and BaTiO₃, were missed by 0.4 to 0.6 J/m², and leave those figures nearly as they are. Only 16 of the listed crystals were compared, so the rest are unchecked, as are films of Sb, Bi and compounds.", "properties": {"work of adhesion": {"bar": "missed, with an error in a change of 0.73 J/m² where at most 0.45 was allowed, and 73% of signs right where 80% were needed", "least_change_taken_as_resolved": "0.8 J/m²"}}, "failed": {"a work of adhesion's change between two substrates": "an error in a change of 0.68 J/m², against a bar of 0.45 and 0.60 for predicting no change"}}, "known_limit": "The work to part is the strained film's, while the metal's surface energy is the unstrained one. The contact angle, the cap on the work of adhesion and any interface energy therefore mix the two, and may be biased where the strain changes the film's area by over 5%, as it does in this cell. The size of that bias wasn't calculated.", "warnings": ["There is no Hubbard U, and no spin unless the metal is a magnet, so electrons that pass to the oxide's cations are poorly described."], "work_of_adhesion_J_per_m2": 1.34, "work_to_part_J_per_m2": 1.34, "work_to_part_before_sides_relax_J_per_m2": 2.37, "work_to_part_by_PET_MAD_J_per_m2": 0.85, "given_back_as_sides_relax_J_per_m2": {"film": 0.1, "ceramic": 0.93}, "contact_angle_degrees": 123, "metal_surface_energy_J_per_m2": 2.91, "ceramic_surface_energy_mean_of_both_faces_J_per_m2": 1.66, "first_layer_above_highest_ceramic_atom_angstrom": 2.09, "first_layer_to_nearest_ceramic_atom": {"Ir–O": {"least_angstrom": 2.08, "mean_angstrom": 2.7, "film_atoms": 12, "film_atoms_near_the_least": 6, "near_means_within_angstrom": 0.35}, "Ir–Li": {"least_angstrom": 2.63, "mean_angstrom": 3.34, "film_atoms": 12, "film_atoms_near_the_least": 6, "near_means_within_angstrom": 0.35}, "Ir–Ta": {"least_angstrom": 2.71, "mean_angstrom": 3.32, "film_atoms": 12, "film_atoms_near_the_least": 4, "near_means_within_angstrom": 0.35}}, "in_the_top_angstrom_of_a_cell_of_the_bare_face": "4 O and 2 Li", "area_angstrom2": 70.4, "film_principal_strains": [-0.0231, -0.0566], "angle_as_laid_between_film_shortest_in_plane_bond_and_face_shortest_repeat_degrees": 0.0, "k_mesh": [5, 2, 1], "electron_barrier_with_HSE06_edges_eV": 1.82, "ceramic_HSE06_gap_on_its_mesh_eV": 5.48, "barrier_range_over_the_middle_atoms_eV": 1.08, "barrier_definition": "The bulk's HSE06 conduction edge, lined up on the electrostatic potential at the slab's middle atoms, less the slab's r²SCAN+rVV10 Fermi level. The range is the span of those atoms' line-ups. That span is between single sites of a thin, relaxed slab, and isn't the mean's error. In 173 test designs the innermost atoms alone moved the mean by at most about 0.25 eV.", "bulk_HSE06_and_r2SCAN_edges_seconds_on_16_CPUs": 25, "crystals": ["LiTaO₃ is indexed in R3c, with a = 5.116 Å, c = 13.763 Å, as DFT relaxed it. It started from the Crystallography Open Database's entry 2101846, which PET-MAD relaxed first."], "structure_relaxed_by_PET_MAD": {"cell_angstrom": [[-1.782, 4.795, 0.0], [-12.901, -4.795, 0.0], [0.0, 0.0, 28.438]], "elements": ["O", "O", "O", "O", "Li", "Li", "Ta", "Ta", "O", "O", "O", "O", "O", "O", "Li", "Li", "Ta", "Ta", "O", "O", "O", "O", "O", "O", "Li", "Li", "Ta", "Ta", "O", "O", "O", "O", "O", "O", "Li", "Li", "Ta", "Ta", "O", "O", "O", "O", "O", "O", "Li", "Li", "Ta", "Ta", "O", "O", "O", "O", "O", "O", "Li", "Li", "Ta", "Ta", "O", "O", "Ir", "Ir", "Ir", "Ir", "Ir", "Ir", "Ir", "Ir", "Ir", "Ir", "Ir", "Ir", "Ir", "Ir", "Ir", "Ir", "Ir", "Ir", "Ir", "Ir", "Ir", "Ir", "Ir", "Ir", "Ir", "Ir", "Ir", "Ir", "Ir", "Ir", "Ir", "Ir", "Ir", "Ir", "Ir", "Ir", "Ir", "Ir", "Ir", "Ir", "Ir", "Ir", "Ir", "Ir", "Ir", "Ir", "Ir", "Ir"], "positions_angstrom": [[-14.288, -0.324, 5.5], [-6.363, -1.895, 5.5], [-5.072, 1.772, 6.428], [-10.917, -2.257, 6.429], [-4.537, -1.643, 6.149], [-12.741, 0.679, 6.149], [-8.908, 1.935, 6.781], [-0.813, -0.092, 6.781], [-9.426, 0.166, 6.499], [-2.361, 0.91, 6.499], [-8.408, -1.944, 7.792], [-2.968, 3.173, 7.793], [-12.737, -3.861, 8.012], [-7.499, 1.798, 8.012], [-1.18, 2.362, 8.211], [-7.583, -0.162, 8.21], [-3.961, 1.321, 7.727], [-10.369, -1.19, 7.727], [-4.291, -0.567, 7.999], [-11.852, 0.025, 8.0], [-5.011, 1.967, 9.244], [-10.742, -2.364, 9.244], [-9.138, 0.026, 9.415], [-2.234, 1.204, 9.415], [-8.635, -3.21, 9.463], [-2.185, -0.812, 9.463], [-13.212, 0.546, 9.463], [-4.98, -1.851, 9.463], [-13.529, -1.327, 9.662], [-6.443, -0.639, 9.662], [-12.708, -3.662, 10.797], [-7.329, 1.658, 10.791], [-3.995, -0.822, 10.853], [-11.767, 0.42, 10.799], [-5.121, 0.802, 10.768], [-11.61, -1.536, 10.715], [-8.058, -0.243, 10.886], [-1.579, 2.102, 10.897], [-8.366, -2.13, 11.111], [-3.086, 3.322, 11.127], [-9.304, 0.338, 12.255], [-2.187, 0.862, 12.25], [-13.646, -1.59, 12.511], [-6.695, -0.512, 12.542], [-1.8, 4.807, 12.625], [-6.47, -2.44, 12.552], [-4.514, 3.752, 12.446], [-9.207, -3.421, 12.445], [-5.005, 1.796, 12.506], [-10.845, -2.235, 12.394], [-4.15, -0.62, 13.77], [-11.839, 0.136, 13.632], [-8.508, -2.39, 13.868], [-3.311, 3.51, 13.885], [-8.45, -0.446, 13.809], [-1.972, 2.044, 13.8], [-12.135, -1.819, 13.669], [-5.766, 0.608, 13.747], [-12.864, -3.555, 14.087], [-7.39, 1.578, 14.08], [-16.274, -1.142, 15.941], [-17.179, 1.258, 16.34], [-18.86, -0.74, 15.9], [-20.588, -2.753, 16.087], [-19.753, 1.659, 16.283], [-21.465, -0.348, 16.306], [-23.184, -2.339, 15.913], [-24.874, -4.315, 16.302], [-24.076, 0.057, 16.341], [-25.782, -1.929, 16.142], [-14.586, 0.851, 16.118], [-15.457, 3.249, 16.299], [-14.921, -0.626, 18.408], [-15.785, 1.763, 18.524], [-17.502, -0.264, 18.427], [-19.202, -2.221, 18.431], [-18.379, 2.16, 18.544], [-20.082, 0.162, 18.502], [-21.793, -1.867, 18.397], [-23.498, -3.833, 18.527], [-22.675, 0.553, 18.522], [-24.372, -1.449, 18.505], [-26.093, -3.435, 18.471], [-26.976, -1.039, 18.513], [-13.476, -0.109, 20.724], [-14.367, 2.288, 20.724], [-16.071, 0.29, 20.724], [-17.776, -1.708, 20.724], [-16.962, 2.688, 20.724], [-18.667, 0.69, 20.724], [-20.372, -1.308, 20.724], [-22.076, -3.306, 20.724], [-21.263, 1.09, 20.724], [-22.967, -0.908, 20.724], [-24.672, -2.906, 20.724], [-25.563, -0.509, 20.724], [-16.343, -1.175, 22.938], [-17.234, 1.223, 22.938], [-18.938, -0.775, 22.938], [-20.643, -2.773, 22.938], [-19.829, 1.622, 22.938], [-21.534, -0.376, 22.938], [-23.238, -2.374, 22.938], [-24.943, -4.372, 22.938], [-24.13, 0.024, 22.938], [-25.834, -1.974, 22.938], [-14.638, 0.823, 22.938], [-15.529, 3.221, 22.938]]}, "structure_relaxed_by_DFT": {"cell_angstrom": [[-1.782, 4.795, 0.0], [-12.901, -4.795, 0.0], [0.0, 0.0, 28.438]], "elements": ["O", "O", "O", "O", "Li", "Li", "Ta", "Ta", "O", "O", "O", "O", "O", "O", "Li", "Li", "Ta", "Ta", "O", "O", "O", "O", "O", "O", "Li", "Li", "Ta", "Ta", "O", "O", "O", "O", "O", "O", "Li", "Li", "Ta", "Ta", "O", "O", "O", "O", "O", "O", "Li", "Li", "Ta", "Ta", "O", "O", "O", "O", "O", "O", "Li", "Li", "Ta", "Ta", "O", "O", "Ir", "Ir", "Ir", "Ir", "Ir", "Ir", "Ir", "Ir", "Ir", "Ir", "Ir", "Ir", "Ir", "Ir", "Ir", "Ir", "Ir", "Ir", "Ir", "Ir", "Ir", "Ir", "Ir", "Ir", "Ir", "Ir", "Ir", "Ir", "Ir", "Ir", "Ir", "Ir", "Ir", "Ir", "Ir", "Ir", "Ir", "Ir", "Ir", "Ir", "Ir", "Ir", "Ir", "Ir", "Ir", "Ir", "Ir", "Ir"], "positions_angstrom": [[-14.288, -0.324, 5.5], [-6.363, -1.895, 5.5], [-5.072, 1.772, 6.428], [-10.917, -2.257, 6.429], [-4.537, -1.643, 6.149], [-12.741, 0.679, 6.149], [-8.908, 1.935, 6.781], [-0.813, -0.092, 6.781], [-9.426, 0.166, 6.499], [-2.361, 0.91, 6.499], [-8.408, -1.944, 7.792], [-2.968, 3.173, 7.793], [-12.737, -3.861, 8.012], [-7.499, 1.798, 8.012], [-1.18, 2.362, 8.211], [-7.583, -0.162, 8.21], [-3.961, 1.321, 7.727], [-10.369, -1.19, 7.727], [-4.291, -0.567, 7.999], [-11.852, 0.025, 8.0], [-5.011, 1.967, 9.244], [-10.742, -2.364, 9.244], [-9.138, 0.026, 9.415], [-2.234, 1.204, 9.415], [-8.635, -3.21, 9.463], [-2.185, -0.812, 9.463], [-13.212, 0.546, 9.463], [-4.98, -1.851, 9.463], [-13.529, -1.327, 9.662], [-6.443, -0.639, 9.662], [-12.704, -3.645, 10.775], [-7.333, 1.656, 10.776], [-3.987, -0.808, 10.83], [-11.779, 0.406, 10.828], [-5.099, 0.809, 10.754], [-11.567, -1.546, 10.753], [-8.057, -0.258, 10.886], [-1.603, 2.127, 10.886], [-8.36, -2.149, 11.119], [-3.068, 3.36, 11.122], [-9.312, 0.313, 12.234], [-2.179, 0.876, 12.235], [-13.648, -1.602, 12.509], [-6.714, -0.503, 12.509], [-1.877, 4.748, 12.505], [-6.552, -2.419, 12.501], [-4.561, 3.78, 12.474], [-9.219, -3.44, 12.469], [-4.961, 1.824, 12.445], [-10.801, -2.223, 12.444], [-4.167, -0.58, 13.748], [-11.768, 0.119, 13.743], [-8.411, -2.44, 13.851], [-3.298, 3.552, 13.857], [-8.431, -0.545, 13.714], [-2.076, 2.107, 13.716], [-12.189, -1.907, 13.686], [-5.81, 0.681, 13.688], [-12.691, -3.707, 13.961], [-7.365, 1.717, 13.958], [-16.163, -1.22, 15.948], [-17.052, 1.184, 16.165], [-18.746, -0.816, 16.003], [-20.459, -2.834, 16.016], [-19.625, 1.58, 16.096], [-21.348, -0.437, 16.105], [-23.054, -2.429, 15.936], [-24.744, -4.418, 16.003], [-23.94, -0.035, 16.162], [-25.63, -2.014, 16.096], [-14.462, 0.784, 16.019], [-15.349, 3.185, 16.106], [-14.742, -0.684, 18.282], [-15.632, 1.706, 18.325], [-17.334, -0.302, 18.29], [-19.037, -2.287, 18.282], [-18.222, 2.104, 18.344], [-19.938, 0.106, 18.31], [-21.63, -1.907, 18.282], [-23.343, -3.888, 18.286], [-22.525, 0.498, 18.325], [-24.225, -1.494, 18.346], [-25.929, -3.498, 18.284], [-26.83, -1.103, 18.312], [-13.323, -0.17, 20.56], [-14.214, 2.228, 20.56], [-15.919, 0.23, 20.56], [-17.624, -1.768, 20.56], [-16.81, 2.628, 20.56], [-18.515, 0.63, 20.56], [-20.219, -1.368, 20.56], [-21.924, -3.366, 20.56], [-21.11, 1.029, 20.56], [-22.815, -0.969, 20.56], [-24.519, -2.967, 20.56], [-25.411, -0.569, 20.56], [-16.19, -1.235, 22.774], [-17.081, 1.162, 22.774], [-18.786, -0.836, 22.774], [-20.49, -2.834, 22.774], [-19.677, 1.562, 22.774], [-21.382, -0.436, 22.774], [-23.086, -2.434, 22.774], [-24.791, -4.432, 22.774], [-23.977, -0.036, 22.774], [-25.682, -2.034, 22.774], [-14.486, 0.763, 22.774], [-15.377, 3.16, 22.774]]}, "run_times": ["search of a film's placings with PET-MAD (108 atoms): 173 s on 16 vCPUs (AMD EPYC).", "r²SCAN+rVV10 relaxation of a slab, 5 runs (48 to 108 atoms): 73 to 861 s each on 16 vCPUs (AMD EPYC, Intel Xeon).", "r²SCAN+rVV10 levels of a slab (108 atoms): 69 s on 16 vCPUs (AMD EPYC)."]}